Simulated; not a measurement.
{"material": "Si₀.₆₅₆₂₅Ge₀.₃₄₃₇₅/Si₀.₈₁₂₅Ge₀.₁₈₇₅ on Si(001)", "family": "junctions of silicon, germanium and tin", "design": {"substrate": "Si", "face": "001", "first": "Si0.65625Ge0.34375", "second": "Si0.8125Ge0.1875"}, "junction": "Si₀.₆₅₆₂₅Ge₀.₃₄₃₇₅/Si₀.₈₁₂₅Ge₀.₁₈₇₅ on Si(001)", "substrate": "Si", "face": "001", "method": "VASP. Each layer is strained to the substrate's lattice and relaxed in r²SCAN+rVV10. Its band edges are HSE06's, plus the shift that spin–orbit coupling gives the valence edge in r²SCAN. A superlattice of the two, relaxed in r²SCAN, lines them up. An alloy's conduction edge is the centre of its lowest unfolded valley. Its valence edge comes from the centre of its cell's three top levels, split again by the standard three-band formula, with its parents' calculated splitting under this strain and the cell's own strength of spin–orbit coupling.", "check_against_measurements": {"summary": "Against 19 measured junctions on (001), the barrier for holes missed by 0.10 eV on average, which passed narrowly. Most were measured by only one laboratory each, 17 have pure silicon as one side, and only three differ in tin, by up to 10%. The four barriers for electrons all join silicon to alloys with at most 35% germanium, so those in germanium-rich or tin alloys are unchecked, as are junctions of germanium with its tin alloys, the (110) face and the gaps.", "properties": {"barrier for holes": {"bar": "met", "least_change_taken_as_resolved": "0.2 eV"}, "barrier for electrons": {"bar": "missed, with only four measured junctions against the six needed, though those were 0.05 eV off on average", "least_change_taken_as_resolved": "0.2 eV"}}}, "limits": "The atoms are at rest and the interfaces abrupt. Each layer is taken as coherent and uniform, whether or not it could be grown so. This method's gaps are mostly too small, by up to about 0.3 eV in cubic III–V compounds, 0.5 in cubic II–VI ones and 0.9 in ZnO, so it can close a narrow gap that is really open. Against the centre of the top levels in cells of 256 atoms, in r²SCAN without spin–orbit coupling, an alloy's valence edge was mostly within 0.04 eV, but up to 0.12 too low in alloys of very unlike anions, whose highest, partly localised level lay up to 0.18 above it. The small cell also mixes the valleys, so the conduction edge can lie 0.3 eV above the cell's lowest level, and is then uncertain by about 0.1.", "definition": "A barrier is the step in energy that a carrier meets in passing from the first layer into the second, as the mean of the superlattice's two interfaces. For electrons it is the second layer's conduction edge less the first's, and for holes the first layer's valence edge less the second's.", "barriers_eV": {"HSE06": {"electrons": -0.057, "holes": 0.149}, "HSE06 with spin–orbit coupling": {"electrons": -0.057, "holes": 0.162}}, "alignment_as_calculated": "of type II, with electrons in the second layer and holes in the first, whose edges lie 0.82 eV apart, though its smaller barrier is near enough to zero for the method's error to change the type", "first_layer": {"material": "Si0.65625Ge0.34375", "cell": "one special quasirandom structure of 32 atoms", "unstrained_a_by_Vegards_law_A": 5.507, "mean_strain_in_plane_percent": -1.36, "strain_along_growth_axis_percent": 0.82, "mean_tensile_stress_in_plane_GPa": -2.2, "mean_bond_lengths_A": {"Ge–Ge": 2.421, "Si–Ge": 2.379, "Si–Si": 2.346}, "band_gap_eV": {"HSE06": 0.922, "HSE06 with spin–orbit coupling": 0.875}, "HSE06_valleys_above_conduction_edge_eV": {"Δ": [0.0, 0.0, 0.18], "X": [0.13, 0.13, 0.27], "L": [0.77, 0.76, 0.75, 0.77], "Γ": [2.11]}, "splitting_of_top_two_valence_bands_from_its_parents_under_this_strain_eV": 0.068, "small_cells_own_highest_level_above_the_valence_edge_eV": -0.002, "structure_before_relaxing": {"cell_A": [[7.682, 0.0, 0.0], [0.0, 7.682, 0.0], [0.0, 0.0, 11.157]], "symbols": ["Si", "Si", "Si", "Ge", "Si", "Si", "Si", "Si", "Ge", "Ge", "Ge", "Si", "Ge", "Si", "Si", "Si", "Si", "Ge", "Ge", "Si", "Si", "Si", "Si", "Ge", "Ge", "Si", "Ge", "Si", "Si", "Si", "Ge", "Si"], "positions_A": [[0.0, 0.0, 0.697], [1.92, 0.0, 2.092], [1.92, 1.92, 3.487], [0.0, 1.92, 4.881], [0.0, 0.0, 6.276], [1.92, 0.0, 7.67], [1.92, 1.92, 9.065], [0.0, 1.92, 10.46], [0.0, 3.841, 0.697], [1.92, 3.841, 2.092], [1.92, 5.762, 3.487], [0.0, 5.762, 4.881], [0.0, 3.841, 6.276], [1.92, 3.841, 7.67], [1.92, 5.762, 9.065], [0.0, 5.762, 10.46], [3.841, 0.0, 0.697], [5.762, 0.0, 2.092], [5.762, 1.92, 3.487], [3.841, 1.92, 4.881], [3.841, 0.0, 6.276], [5.762, 0.0, 7.67], [5.762, 1.92, 9.065], [3.841, 1.92, 10.46], [3.841, 3.841, 0.697], [5.762, 3.841, 2.092], [5.762, 5.762, 3.487], [3.841, 5.762, 4.881], [3.841, 3.841, 6.276], [5.762, 3.841, 7.67], [5.762, 5.762, 9.065], [3.841, 5.762, 10.46]]}, "structure_after_relaxing": {"cell_A": [[7.682, 0.0, 0.0], [0.0, 7.682, 0.0], [0.0, 0.0, 11.105]], "symbols": ["Si", "Si", "Si", "Ge", "Si", "Si", "Si", "Si", "Ge", "Ge", "Ge", "Si", "Ge", "Si", "Si", "Si", "Si", "Ge", "Ge", "Si", "Si", "Si", "Si", "Ge", "Ge", "Si", "Ge", "Si", "Si", "Si", "Ge", "Si"], "positions_A": [[0.033, 0.007, 0.662], [1.925, 0.021, 2.061], [1.949, 1.885, 3.474], [0.029, 1.89, 4.866], [0.002, -0.021, 6.277], [1.921, -0.007, 7.635], [1.9, 1.914, 8.992], [0.001, 1.896, 10.369], [-0.017, 3.835, 0.662], [1.92, 3.821, 2.112], [1.921, 5.802, 3.504], [0.0, 5.789, 4.894], [0.01, 3.862, 6.278], [1.944, 3.847, 7.666], [1.927, 5.768, 9.018], [0.028, 5.786, 10.396], [3.809, -0.02, 0.678], [5.759, -0.009, 2.031], [5.731, 1.934, 3.473], [3.812, 1.915, 4.888], [3.837, 0.006, 6.261], [5.761, 0.019, 7.609], [5.782, 1.905, 8.991], [3.841, 1.891, 10.373], [3.859, 3.864, 0.68], [5.763, 3.849, 2.083], [5.761, 5.748, 3.503], [3.841, 5.765, 4.915], [3.829, 3.833, 6.262], [5.737, 3.82, 7.64], [5.755, 5.775, 9.019], [3.813, 5.79, 10.401]]}}, "second_layer": {"material": "Si0.8125Ge0.1875", "cell": "one special quasirandom structure of 32 atoms", "unstrained_a_by_Vegards_law_A": 5.473, "mean_strain_in_plane_percent": -0.75, "strain_along_growth_axis_percent": 0.39, "mean_tensile_stress_in_plane_GPa": -1.2, "mean_bond_lengths_A": {"Ge–Ge": 2.424, "Si–Ge": 2.381, "Si–Si": 2.349}, "band_gap_eV": {"HSE06": 1.014, "HSE06 with spin–orbit coupling": 0.98}, "HSE06_valleys_above_conduction_edge_eV": {"Δ": [0.0, 0.0, 0.09], "X": [0.09, 0.09, 0.2], "L": [0.93, 0.92, 0.92, 0.93], "Γ": [2.13]}, "splitting_of_top_two_valence_bands_from_its_parents_under_this_strain_eV": 0.043, "small_cells_own_highest_level_above_the_valence_edge_eV": -0.001, "structure_before_relaxing": {"cell_A": [[7.682, 0.0, 0.0], [0.0, 7.682, 0.0], [0.0, 0.0, 11.024]], "symbols": ["Si", "Si", "Si", "Si", "Si", "Si", "Ge", "Si", "Si", "Ge", "Si", "Si", "Si", "Si", "Si", "Si", "Si", "Ge", "Ge", "Si", "Si", "Si", "Si", "Ge", "Si", "Si", "Si", "Si", "Si", "Si", "Si", "Ge"], "positions_A": [[0.0, 0.0, 0.689], [1.92, 0.0, 2.067], [1.92, 1.92, 3.445], [0.0, 1.92, 4.823], [0.0, 0.0, 6.201], [1.92, 0.0, 7.579], [1.92, 1.92, 8.957], [0.0, 1.92, 10.335], [0.0, 3.841, 0.689], [1.92, 3.841, 2.067], [1.92, 5.762, 3.445], [0.0, 5.762, 4.823], [0.0, 3.841, 6.201], [1.92, 3.841, 7.579], [1.92, 5.762, 8.957], [0.0, 5.762, 10.335], [3.841, 0.0, 0.689], [5.762, 0.0, 2.067], [5.762, 1.92, 3.445], [3.841, 1.92, 4.823], [3.841, 0.0, 6.201], [5.762, 0.0, 7.579], [5.762, 1.92, 8.957], [3.841, 1.92, 10.335], [3.841, 3.841, 0.689], [5.762, 3.841, 2.067], [5.762, 5.762, 3.445], [3.841, 5.762, 4.823], [3.841, 3.841, 6.201], [5.762, 3.841, 7.579], [5.762, 5.762, 8.957], [3.841, 5.762, 10.335]]}, "structure_after_relaxing": {"cell_A": [[7.682, 0.0, 0.0], [0.0, 7.682, 0.0], [0.0, 0.0, 10.989]], "symbols": ["Si", "Si", "Si", "Si", "Si", "Si", "Ge", "Si", "Si", "Ge", "Si", "Si", "Si", "Si", "Si", "Si", "Si", "Ge", "Ge", "Si", "Si", "Si", "Si", "Ge", "Si", "Si", "Si", "Si", "Si", "Si", "Si", "Ge"], "positions_A": [[0.023, -0.006, 0.666], [1.912, -0.001, 2.071], [1.917, 1.897, 3.459], [0.024, 1.92, 4.837], [-0.003, -0.007, 6.176], [1.914, -0.027, 7.531], [1.896, 1.924, 8.904], [-0.024, 1.921, 10.311], [-0.022, 3.849, 0.667], [1.914, 3.841, 2.072], [1.917, 5.784, 3.458], [-0.003, 5.761, 4.811], [0.004, 3.847, 6.176], [1.914, 3.869, 7.531], [1.896, 5.758, 8.904], [0.003, 5.762, 10.286], [3.817, -0.007, 0.707], [5.768, -0.029, 2.054], [5.764, 1.945, 3.459], [3.817, 1.92, 4.838], [3.845, -0.008, 6.187], [5.769, -0.0, 7.546], [5.786, 1.917, 8.906], [3.867, 1.921, 10.315], [3.863, 3.85, 0.707], [5.769, 3.869, 2.056], [5.765, 5.739, 3.458], [3.844, 5.761, 4.812], [3.838, 3.848, 6.187], [5.769, 3.841, 7.546], [5.785, 5.765, 8.905], [3.837, 5.762, 10.286]]}}, "superlattice_before_relaxing": {"cell_A": [[7.682, 0.0, 0.0], [0.0, 7.682, 0.0], [0.0, 0.0, 33.141]], "symbols": ["Si", "Si", "Si", "Ge", "Si", "Si", "Si", "Si", "Ge", "Ge", "Ge", "Si", "Ge", "Si", "Si", "Si", "Si", "Ge", "Ge", "Si", "Si", "Si", "Si", "Ge", "Ge", "Si", "Ge", "Si", "Si", "Si", "Ge", "Si", "Si", "Si", "Si", "Ge", "Ge", "Ge", "Ge", "Si", "Si", "Ge", "Ge", "Si", "Ge", "Si", "Ge", "Si", "Si", "Si", "Si", "Si", "Si", "Si", "Ge", "Si", "Si", "Ge", "Si", "Si", "Si", "Si", "Si", "Si", "Si", "Ge", "Ge", "Si", "Si", "Si", "Si", "Ge", "Si", "Si", "Si", "Si", "Si", "Si", "Si", "Ge", "Si", "Si", "Si", "Si", "Si", "Ge", "Si", "Si", "Si", "Ge", "Ge", "Si", "Si", "Si", "Si", "Si"], "positions_A": [[0.033, 0.007, 0.662], [1.925, 0.021, 2.061], [1.949, 1.885, 3.474], [0.029, 1.89, 4.866], [0.002, 7.661, 6.277], [1.921, 7.675, 7.635], [1.9, 1.914, 8.992], [0.001, 1.896, 10.369], [7.665, 3.835, 0.662], [1.92, 3.821, 2.112], [1.921, 5.802, 3.504], [0.0, 5.789, 4.894], [0.01, 3.862, 6.278], [1.944, 3.847, 7.666], [1.927, 5.768, 9.018], [0.028, 5.786, 10.396], [3.809, 7.662, 0.678], [5.759, 7.673, 2.031], [5.731, 1.934, 3.473], [3.812, 1.915, 4.888], [3.837, 0.006, 6.261], [5.761, 0.019, 7.609], [5.782, 1.905, 8.991], [3.841, 1.891, 10.373], [3.859, 3.864, 0.68], [5.763, 3.849, 2.083], [5.761, 5.748, 3.503], [3.841, 5.765, 4.915], [3.829, 3.833, 6.262], [5.737, 3.82, 7.64], [5.755, 5.775, 9.019], [3.813, 5.79, 10.401], [0.033, 0.007, 11.766], [1.925, 0.021, 13.166], [1.949, 1.885, 14.579], [0.029, 1.89, 15.971], [7.665, 3.835, 11.767], [1.92, 3.821, 13.217], [1.921, 5.802, 14.609], [0.0, 5.789, 15.999], [3.809, 7.662, 11.783], [5.759, 7.673, 13.136], [5.731, 1.934, 14.577], [3.812, 1.915, 15.992], [3.859, 3.864, 11.784], [5.763, 3.849, 13.188], [5.761, 5.748, 14.608], [3.841, 5.765, 16.019], [0.023, 7.676, 17.323], [1.912, 7.681, 18.728], [1.917, 1.897, 20.116], [0.024, 1.92, 21.494], [7.679, 7.675, 22.833], [1.914, 7.655, 24.188], [1.896, 1.924, 25.561], [7.658, 1.921, 26.968], [7.66, 3.849, 17.324], [1.914, 3.841, 18.729], [1.917, 5.784, 20.115], [7.679, 5.761, 21.468], [0.004, 3.847, 22.833], [1.914, 3.869, 24.188], [1.896, 5.758, 25.561], [0.003, 5.762, 26.943], [3.817, 7.675, 17.364], [5.768, 7.653, 18.711], [5.764, 1.945, 20.116], [3.817, 1.92, 21.495], [3.845, 7.674, 22.844], [5.769, 7.682, 24.203], [5.786, 1.917, 25.563], [3.867, 1.921, 26.972], [3.863, 3.85, 17.364], [5.769, 3.869, 18.713], [5.765, 5.739, 20.115], [3.844, 5.761, 21.469], [3.838, 3.848, 22.844], [5.769, 3.841, 24.203], [5.785, 5.765, 25.562], [3.837, 5.762, 26.943], [0.023, 7.676, 28.313], [1.912, 7.681, 29.718], [1.917, 1.897, 31.105], [0.024, 1.92, 32.483], [7.66, 3.849, 28.313], [1.914, 3.841, 29.718], [1.917, 5.784, 31.104], [7.679, 5.761, 32.457], [3.817, 7.675, 28.353], [5.768, 7.653, 29.701], [5.764, 1.945, 31.105], [3.817, 1.92, 32.484], [3.863, 3.85, 28.353], [5.769, 3.869, 29.702], [5.765, 5.739, 31.104], [3.844, 5.761, 32.458]]}, "superlattice_after_relaxing": {"cell_A": [[7.682, 0.0, 0.0], [0.0, 7.682, 0.0], [0.0, 0.0, 33.141]], "symbols": ["Si", "Si", "Si", "Ge", "Si", "Si", "Si", "Si", "Ge", "Ge", "Ge", "Si", "Ge", "Si", "Si", "Si", "Si", "Ge", "Ge", "Si", "Si", "Si", "Si", "Ge", "Ge", "Si", "Ge", "Si", "Si", "Si", "Ge", "Si", "Si", "Si", "Si", "Ge", "Ge", "Ge", "Ge", "Si", "Si", "Ge", "Ge", "Si", "Ge", "Si", "Ge", "Si", "Si", "Si", "Si", "Si", "Si", "Si", "Ge", "Si", "Si", "Ge", "Si", "Si", "Si", "Si", "Si", "Si", "Si", "Ge", "Ge", "Si", "Si", "Si", "Si", "Ge", "Si", "Si", "Si", "Si", "Si", "Si", "Si", "Ge", "Si", "Si", "Si", "Si", "Si", "Ge", "Si", "Si", "Si", "Ge", "Ge", "Si", "Si", "Si", "Si", "Si"], "positions_A": [[0.03, -0.0, 0.699], [1.936, 0.014, 2.072], [1.954, 1.883, 3.483], [0.03, 1.889, 4.872], [0.001, 7.661, 6.284], [1.919, 7.675, 7.64], [1.9, 1.914, 8.994], [0.001, 1.897, 10.366], [7.672, 3.842, 0.7], [1.929, 3.83, 2.137], [1.93, 5.806, 3.527], [-0.003, 5.79, 4.9], [0.01, 3.862, 6.284], [1.944, 3.848, 7.671], [1.927, 5.769, 9.021], [0.028, 5.786, 10.395], [3.812, 7.676, 0.667], [5.749, 7.678, 2.047], [5.726, 1.937, 3.488], [3.811, 1.915, 4.903], [3.838, 0.008, 6.275], [5.761, 0.021, 7.616], [5.782, 1.906, 8.994], [3.841, 1.889, 10.375], [3.85, 3.848, 0.677], [5.753, 3.847, 2.092], [5.752, 5.747, 3.511], [3.844, 5.766, 4.935], [3.83, 3.833, 6.275], [5.738, 3.821, 7.647], [5.755, 5.777, 9.022], [3.812, 5.792, 10.403], [0.034, 0.009, 11.76], [1.917, 0.025, 13.169], [1.942, 1.892, 14.581], [0.025, 1.914, 15.986], [7.662, 3.834, 11.762], [1.918, 3.816, 13.205], [1.913, 5.793, 14.594], [0.008, 5.768, 16.009], [3.807, 7.663, 11.789], [5.766, 7.673, 13.131], [5.737, 1.931, 14.572], [3.816, 1.913, 15.979], [3.862, 3.864, 11.782], [5.765, 3.85, 13.188], [5.77, 5.752, 14.606], [3.833, 5.768, 15.991], [0.027, 7.66, 17.374], [1.929, 7.677, 18.745], [1.925, 1.896, 20.124], [0.024, 1.92, 21.49], [7.677, 7.673, 22.826], [1.912, 7.653, 24.183], [1.894, 1.926, 25.555], [7.657, 1.923, 26.96], [7.673, 3.862, 17.36], [1.928, 3.844, 18.746], [1.93, 5.784, 20.129], [7.674, 5.76, 21.457], [0.003, 3.849, 22.826], [1.912, 3.869, 24.181], [1.895, 5.756, 25.553], [0.003, 5.759, 26.932], [3.813, 7.682, 17.341], [5.753, 7.661, 18.718], [5.757, 1.951, 20.121], [3.818, 1.92, 21.506], [3.848, 7.674, 22.848], [5.772, 7.681, 24.201], [5.788, 1.918, 25.556], [3.869, 1.923, 26.965], [3.849, 3.841, 17.328], [5.753, 3.862, 18.7], [5.752, 5.734, 20.106], [3.849, 5.759, 21.481], [3.839, 3.847, 22.849], [5.772, 3.841, 24.199], [5.787, 5.764, 25.554], [3.838, 5.759, 26.934], [0.024, 7.675, 28.293], [1.909, 7.682, 29.697], [1.913, 1.894, 31.086], [0.026, 1.895, 32.469], [7.655, 3.849, 28.305], [1.909, 3.84, 29.704], [1.91, 5.787, 31.081], [7.692, 5.788, 32.458], [3.816, 7.673, 28.339], [5.772, 7.647, 29.678], [5.769, 1.93, 31.09], [3.815, 1.897, 32.45], [3.868, 3.851, 28.352], [5.773, 3.872, 29.708], [5.772, 5.751, 31.105], [3.831, 5.786, 32.427]]}, "run_times": ["r²SCAN+rVV10 relaxation of a strained layer in VASP, 2 runs (32 atoms): 880 to 1,036 s each on 16 vCPUs (AMD EPYC, Intel Xeon).", "r²SCAN and HSE06 levels of a strained layer in VASP, 2 runs (32 atoms): 629 to 1,057 s each on 16 vCPUs (AMD EPYC, Intel Xeon).", "r²SCAN levels of a strained layer, without and with spin–orbit coupling, in VASP, 2 runs (32 atoms): 395 to 632 s each on 16 vCPUs (Intel Xeon).", "r²SCAN relaxation of the superlattice in VASP (96 atoms): 567 s on 60 vCPUs (AMD EPYC)."]}